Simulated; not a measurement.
{"step": "Ta(CH3)3Cl2* + H* → Ta(CH3)3Cl* + HCl*", "face": "Al₃Ta(110)", "about": "Part of a network of reactions for the thermal atomic layer deposition of Al3Ta on itself. The slab was cut from the crystal at rev-vdW-DF2's lattice (a = 3.846, c = 8.550 Å), and is 8.1 Å thick, with its lowest 57% of atoms held and Al outermost. In rev-vdW-DF2 it had the lowest surface energy of 23 endings of 9 low-index faces that aren't polar, each in its smallest cell, at chemical potentials midway between those of the film's equilibria with its two neighbouring solids. In rev-vdW-DF2's tests of this slab with Cl, CO and an adatom, a finer k-mesh than the energies' moved an energy of adsorption by up to 0.01 eV (0.7%), a wider cell (where the site was the same) by 0.01 eV (0.6%), and more held layers by 0.04 eV (2.3%), where the percentages are of those energies' mean size.", "method": "Plane-wave PAW DFT in our DFT code. rev-vdW-DF2 made the structures and vibrations, from starts that learned potentials proposed, and r²SCAN+rVV10, optB88-vdW and RPBE are single points on those structures. optB88-vdW is close kin to rev-vdW-DF2, so their agreement shows little, and RPBE has no dispersion, so it binds large fragments too weakly. A star marks what is adsorbed. Each fragment is alone in its cell on a clean face, where a film that grows is crowded and rough. Energies are electronic, with no zero-point energy unless they say so. The slab is Al66Ta18, with its lowest 48 atoms held, in a cell of 1.40 nm² by 27.5 Å, with a dipole correction. Its k-mesh is 2×2 shifted for structures and 3×3 for energies, which are extrapolated from a Gaussian smearing of 0.2 eV. Each energy had a search for lower electronic states. rev-vdW-DF2's also tested for a magnet, and the other methods have spin only where it found one. Wavenumbers are with the slab held still, so by the reduced mass the stretch of a bond to one of its atoms is too low, by up to about half where that atom is much the lighter. Reactants and products are each at their lowest found, and apart, from runs that aren't among those timed here. For a metal complex that any cycle doses, a whole silane, H2, O2, O3 and N2O, that is only among the forms in which it lands from the gas. Atoms count as bonded within 1.22 times the sum of their covalent radii plus 0.1 Å, and hollows of different stacking aren't told apart.", "search": "The learned potential PET-MAD began 18 scans and 40 guesses with the bonds half made, and refined the lowest, which it also tried at 24 other places. Another learned potential climbed from 32 copies of the lowest tops. DFT tried 1 of the lowest paths, and a lower one may exist. Moves between sites and conformers are taken to be faster than the step. One calculator jumped between all these structures, which is the likely cause of any warning on its trajectory's energy.", "known_errors": ["Against 15 barriers of small molecules on Ru, Rh, Ir and NiAl, derived from measurements (three are those of functionals that match molecular beams, one of them RPBE), the mean absolute error was 0.41 eV (46% of the mean size) in rev-vdW-DF2, 0.50 (55%) in r²SCAN+rVV10, 0.35 (39%) in optB88-vdW and 0.16 (18%) in RPBE. On average rev-vdW-DF2 put the 7 from the gas 0.56 eV (77%) too low, the 5 splittings on the surface 0.29 eV (31%) too low and the 3 recombinations 0.28 eV (22%) too high. In rev-vdW-DF2, 29 differences between them of over 0.2 eV (0.87 on average) were 58% off, and 86% had the right sign. So rev-vdW-DF2 missed our pass mark (0.2 eV and 25%, with differences under 50% off and 85% right in sign). RPBE met it. Trends between faces are barely tested. No measured case had a halogen, a precursor or a large ligand, or was on Mo or a silicide.", "In all 26 whole reactions that were checked against tabulated enthalpies (of metal halides, carbonyls and RuO₄), all four methods put the way from the gaseous precursor to the film too far uphill, by a mean 1.6 to 1.9 eV a molecule (47% to 57% of the mean size). Their spread doesn't show this error, and how it's shared among the steps is unknown.", "A random 162 steps were searched again on PET-MAD alone, about three times as hard and from another seed. In rev-vdW-DF2 its top was over 0.1 eV lower (about 14% of a typical barrier) in 24, and that much higher in 11. Only 10 of the lower ones were converged saddles that lead to the products, and those were at most 0.5 eV lower.", "As a test of the program alone, VASP made r²SCAN+rVV10 single points on the same structures for 1099 steps of smaller fragments without spin. Its barriers differed from our DFT code's by a mean 0.004 eV (0.6% of their mean size), and by at most 0.03."], "outcome": "On the lowest proposed path DFT couldn't converge this step's saddle, so the barrier is only an estimate, which may be too high or too low. The top is no stationary point: DFT relaxed it with its reacting coordinates held where PET-MAD's path was highest, and with springs on any other bond within the adsorbate that was about to part. ", "reaction_energy_eV": {"rev-vdW-DF2": -0.54, "r²SCAN+rVV10": -0.51, "optB88-vdW": -0.3, "RPBE": 0.1, "range": "0.64 eV, 177% of their mean size (0.24 eV without RPBE)", "signs": "differ, but only by RPBE's"}, "in_rev-vdW-DF2": {"apart": {"Ta(CH3)3Cl2*": "Cl to 1 Al", "H*": "H to 2 Al", "Ta(CH3)3Cl*": "Ta to 4 Al and 1 Ta; C to 1 Al (×3); Cl to 1 Al", "HCl*": "no bond to the slab"}, "at_the_top": {"bonds_to_the_slab_Å": {"Cl14–Al(s)": [2.57], "H16–Al(s)": [1.71, 1.84]}, "own_bonds_Å": {"Ta1–C2": 2.16, "Ta1–C6": 2.12, "Ta1–C10": 2.15, "Ta1–Cl14": 2.62, "Ta1–Cl15": 2.31}, "bader_charge_e": -1.36, "bader_charges_e": {"Ta1": 2.16, "C2": -0.47, "C6": -0.46, "C10": -0.51, "Cl14": -0.73, "Cl15": -0.58}, "work_function_eV": {"clean": 4.01, "with_it": 3.85}, "moment_of_the_cell_μB": 0.31, "largest_move_of_a_slab_atom_Å": 0.21, "wavenumbers_cm-1": "43i 17 25 33 56 72 89 100 114 137 147 156 186 190 216 241 249 334 381 425 443 495 524 537 548 577 582 672 886 1138 1143 1158 1339 1347 1356 1356 1366 1368 1409 2810 2830 2920 2927 2928 2982 2998 3015 3019", "structure_Å": "Ta1 0.00 0.00 3.13; C2 1.99 -0.69 2.63; H3 2.11 -1.78 2.49; H4 2.42 -0.45 3.63; H5 2.60 -0.17 1.89; C6 -0.12 -0.15 5.25; H7 -0.53 -1.12 5.55; H8 -0.77 0.66 5.63; H9 0.88 -0.02 5.69; C10 -2.08 0.25 2.66; H11 -2.66 -0.10 1.79; H12 -2.41 -0.40 3.51; H13 -2.38 1.28 2.91; Cl14 -0.61 -2.51 2.68; Cl15 0.69 2.21 3.14; H16 -2.80 -2.08 1.15; Al(s) -1.29 -2.54 0.20; Al(s) -4.01 -2.57 0.04"}}, "notes": ["Ta(CH3)3Cl2* is taken as it lands from the gas, with no full bond from its Ta to the slab. A form with one may be much lower, and may be the one in which it lands on another face."], "run_times": ["a search for a fragment's poses with the learned potential PET-MAD (99 atoms): 643 s on 16 vCPUs (AMD EPYC).", "a search for a step's saddles with the learned potential PET-MAD (100 atoms): 2,610 s on 16 vCPUs (AMD EPYC).", "rev-vdW-DF2 search for a saddle and its ends in our DFT code, with the learned potential PET-MAD choosing the steps (100 atoms): 5,332 s on 16 vCPUs (AMD EPYC).", "rev-vdW-DF2 relaxation of a slab in our DFT code (84 atoms): 35 s on 16 vCPUs (AMD EPYC).", "rev-vdW-DF2 single point on a slab in our DFT code, with a search for lower electronic states, 3 runs (84 to 100 atoms): 17 to 253 s each on 16 vCPUs (AMD EPYC).", "r²SCAN+rVV10 single point on a slab in our DFT code, with a search for lower electronic states, 2 runs (84 to 100 atoms): 101 to 990 s each on 16 vCPUs (AMD EPYC, Intel Xeon).", "optB88-vdW single point on a slab in our DFT code, with a search for lower electronic states, 2 runs (84 to 100 atoms): 38 to 419 s each on 16 vCPUs (AMD EPYC, Intel Xeon).", "RPBE single point on a slab in our DFT code, with a search for lower electronic states, 2 runs (84 to 100 atoms): 43 to 343 s each on 16 vCPUs (AMD EPYC, Intel Xeon).", "searches for saddles and their ends with a learned potential, and not DFT (100 atoms): 40 s on one shared H100.", "rev-vdW-DF2 force constants of an adsorbate by finite differences in our DFT code, 3 runs (100 atoms): 850 to 1,225 s each on 16 vCPUs (AMD EPYC)."]}